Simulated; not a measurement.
{"formula": "CuAsS", "space_group": "Pnma", "property": "core-level shift in X-ray photoemission", "of": {"line": "S 2p", "reference": "2H-TaS₂, in space group 194"}, "method": {"name": "r²SCAN without spin–orbit coupling, with a core electron lifted to the Fermi level on one atom in a supercell of 48 atoms, and the valence electrons relaxed (ΔSCF). Our own script subtracts the reference crystal's result", "program": "VASP 6.6.1", "known_error": "In our tests on 43 lines of metals it missed the measured shifts by 0.3 eV on average, and Pd's and Pt's in intermetallics were about 0.6 too high."}, "notes": ["A positive shift is a higher binding energy than the reference's. The initial-state part is from the level's depth in the ground state, and the screening part is positive where the hole is screened less well than in the reference. Satellites, vibrations and surfaces are left out.", "The level's depth is from the crystal's own cell, and the screening part from two runs of the supercell with the same settings, with the hole and without. There the hole's atom is a species of its own, and the others may have softer PAW files.", "The reference was calculated at its measured structure.", "The remaining notes are on the crystal's structure and ground state.", "r²SCAN puts Cu's and Ag's filled d levels too high, so such a compound's gap is typically 0.6 to 1.1 eV too narrow, and can close."], "structure": {"cell": {"a": 11.34, "b": 3.77, "c": 5.41}, "sites": [["Cu", "4c", 0.1741, 0.25, 0.0672], ["As", "4c", 0.0134, 0.25, 0.3487], ["S", "4c", 0.3318, 0.25, 0.3273]], "relaxed_in": "r²SCAN", "starting_structure": "a measured one from the Crystallography Open Database"}, "values": {"binding_energy_from_the_fermi_level_eV": 162.69, "binding_energy_shift_eV": 1.88, "initial_state_part_eV": 1.7, "screening_part_eV": 0.18, "counted_from": "the Fermi level", "reference_counted_from": "the Fermi level"}, "ground_state": {"method": "r²SCAN", "program": "our DFT code", "energy_above_hull_meV_per_atom": 0, "magnetic_order": "none"}, "run_times": {"this_property": ["VASP, r²SCAN ground state with its core levels, 2 runs: 26 s (6 atoms, 900 k-points) and 2.5 min (12 atoms, 378 k-points) on 16 vCPUs (Intel Xeon).", "VASP, r²SCAN ΔSCF core-level binding energy from a ground state and a core-hole run, 2 runs: 8.4 min (48 atoms, 36 k-points) and 13 min (54 atoms, 48 k-points) on 16 vCPUs.", "Together these used 6.6 vCPU-hours.", "Its runs, timed or not, include those on its reference."]}}